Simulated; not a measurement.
{"property": "binding energies and charge levels of a defect pair", "host": "wurtzite ZnO", "formula": "ZnO", "space_group": "P6_3mc", "defect": "F on a site of O next to F on a site of O", "symbol": "F_O–F_O", "method": "The defects' values and the gaps are calculated by DFT, and not measured. The main ones are the hybrid HSE06's, with PBE0's and r²SCAN's beside them where those were obtained. The program is the DFT code, a plane-wave PAW code, at 420 eV, with one mean-value k-point in each supercell. In every functional the cell is held at r²SCAN's lattice, and the host's sites and the distances between them are r²SCAN's. At each charge r²SCAN relaxed many starts in the small cell (sites, bonds made or broken, spins and random moves), and the best of those in the main cell. HSE06 then relaxed the best few at the charges that might be stable, with further starts where a carrier might settle on one atom. PBE0, whose gap is wider, relaxed HSE06's lowest states again. Charged cells have Kumagai and Oba's correction (Phys. Rev. B 89, 195205), by our own code, with the static permittivity. Band edges are the perfect crystal's in the same functional, a hybrid's from a coarse mesh plus r²SCAN's change to a fine one, and they aren't shifted to the measured gap. As a check of the size, r²SCAN's lowest structures were relaxed again in the large cell. There is no spin–orbit coupling, dispersion term or vibrational energy. Each run's spin is collinear and fixed. Open shells with no net spin were tried only on dangling bonds in a covalent crystal, or where some moments had turned over by themselves. Holes on separate anions were mostly tried only with parallel spins, so their net spin is undecided.", "known_error": "Against 60 measured levels of pairs, most of them in Si and none a deep one in an oxide, this method's HSE06 missed by 0.09 eV on average and by at most 0.42, so close levels or spins may be in the wrong order, and 14 of the 60 came out metastable or at or beyond a band's edge. Against 18 measured binding energies HSE06 missed by 0.21 eV on average and by at most 0.74, nearly always binding too strongly. Other functionals' values weren't checked against measurements. Levels in wide-gap oxides and nitrides are probably less sure, since they move with the share of exact exchange. The large cell moved about 95% of r²SCAN's levels and bindings by 0.09 eV or less, though it tends to move a layered host's further. Searching 61 defects again, with three times the random moves, found a lower state in HSE06 for 5 of them, by 0.2 to 0.5 eV, and at 7 of 183 stable charges.", "definitions": "The two parts are nearest neighbours of their kinds of site, and an interstitial lies beside its partner or on an atom beside it. A binding energy is the separate parts' energy less the pair's, so it's positive where they attract. At a fixed charge the parts share it in the cheapest way that their counted states allow, which may leave a hole (h⁺) or an electron (e⁻) to the crystal. At a given Fermi level each has its own stable charge, and electrons come and go at that level. A neutral defect is the lowest of its neutral state and its charged ones with their carriers given to the crystal, at the band's edge or self-trapped. Each charge has the lowest sites, shape and spin that were found for it, so a level may join states on unlike sites. Levels are thermodynamic. Stable charges, structures and unlabelled values are HSE06's. A level at or just beyond an edge is of a localised state, and may lie inside the real gap, above all where HSE06's is too narrow. Another functional's values are for the same charges, from its own valence band, and may lie outside its own gap. They're left out where no such state was obtained in it, or its lowest isn't counted. A state isn't counted if a carrier has over 30% of its weight spread on the far half of the atoms, so shallow, hydrogen-like levels are missing, and such a donor or acceptor shows as charged across the gap. Nor is one in which the host breaks down at an extreme charge, by joining its anions with more holes than the parts bring or by further atoms leaving their sites, though most that have a milder charge's shape do count, as do most pairs with v_O at +2. Such states weren't searched in full. A state's energy is its cell's less the perfect cell's, with its electrons exchanged at the valence band's top and no reservoir for its atoms. Its nearest atoms are in Å from its middle. An atom's moment is the spin in its share of the cell, which can be a neighbour's dangling bond's. A small v is a vacancy.", "notes_with_values_in_HSE06_unless_they_name_another_method": [], "band_gap_eV": {"HSE06": 2.53, "PBE0": 3.21, "r2SCAN": 1.24}, "binding_energies": {"at_fixed_charge": [{"reaction": "F_O(+1) + F_O(+1) → F_O–F_O(+2)", "binding_eV": {"HSE06": -0.49, "PBE0": -0.49, "r2SCAN": -0.48, "r2SCAN_in_the_large_cell": -0.48}}], "by_fermi_level_in_HSE06": [{"fermi_level": "the valence band's top", "reaction": "F_O(+1) + F_O(+1) → F_O–F_O(+2)", "binding_eV": {"HSE06": -0.49}}, {"fermi_level": "mid-gap", "reaction": "F_O(+1) + F_O(+1) → F_O–F_O(+2)", "binding_eV": {"HSE06": -0.49}}, {"fermi_level": "the conduction band's bottom", "reaction": "F_O(+1) + F_O(+1) → F_O–F_O(+2)", "binding_eV": {"HSE06": -0.49}}], "between_neutral_defects_in_HSE06": {"binding_eV": {"HSE06": -0.49}, "with_their_carriers_in_the_crystal": ["F_O–F_O(+2)", "F_O(+1)"]}, "further_apart_in_r2SCAN": {"charge": 2, "about": "Some pairings beyond nearest neighbours, on the nearest pair's kinds of site, each relaxed once at its spin, with no search. A negative energy means that it's bound more strongly.", "pairings": [{"sites_apart_Å": 4.56, "energy_above_the_nearest_pair_eV": {"r2SCAN": -0.18}}, {"sites_apart_Å": 4.56, "energy_above_the_nearest_pair_eV": {"r2SCAN": -0.17}}, {"sites_apart_Å": 4.56, "energy_above_the_nearest_pair_eV": {"r2SCAN": -0.15}}]}}, "stable_charges_in_HSE06": [2], "charge_transition_levels": [], "parts_alone": {"F_O": {"stable_charges_in_HSE06": [1], "charge_transition_levels": []}}, "states": [{"method": "HSE06", "charge": 2, "stable_for_fermi_levels_eV": [0.0, 2.53], "net_spin_μB": 0, "structure": "One F lies on a 4-fold site of O, with 4 Zn at 2.10 to 2.21 Å. One F lies on a 4-fold site of O, with 4 Zn at 2.06 to 2.29 Å. Those two atoms are 3.10 Å apart.", "energy_eV": {"HSE06": -486.184}, "of_which_Kumagai_Oba_correction_eV": 0.7, "nearest_atoms": ["F -0.79 -0.46 1.25", "F 0.79 0.46 -1.25", "Zn -0.95 -0.55 -0.84", "Zn 0.97 0.56 2.01", "Zn 2.61 -0.57 -0.62", "Zn 0.81 2.55 -0.62", "Zn -0.80 -2.54 2.00", "Zn -2.60 0.57 2.00", "Zn 0.82 0.48 -3.54"]}], "search": {"charges_tried": [0, 1, 2], "r2SCAN_relaxations_in_the_small_cell": 180, "r2SCAN_relaxations_in_the_main_cell": 8, "HSE06_relaxations": 1}, "host_crystal": {"lattice": "relaxed in r²SCAN", "primitive_cell_Å": ["3.2351 0.0000 0.0000", "-1.6176 2.8017 0.0000", "0.0000 0.0000 5.2112"], "atoms_Å": ["Zn 0.0000 1.8678 5.2096", "Zn 1.6176 0.9339 2.6040", "O 0.0000 1.8678 1.9767", "O 1.6176 0.9339 4.5823"], "static_permittivity_in_r2SCAN_xx_yy_zz": [8.8, 8.8, 9.7], "supercells": {"small": {"atoms": 72, "nearest_image_Å": 10}, "main": {"atoms": 140, "nearest_image_Å": 12.4, "matrix": [[2, 4, -1], [1, -3, -1], [-4, -3, -1]], "k_point": [0.23, -0.23, 0.25]}, "large": {"atoms": 280, "nearest_image_Å": 16}}}, "run_times": ["search of many r²SCAN relaxations, four at a time, in the small cell, 5 runs (72 atoms): 336 to 1,036 s each on 16 vCPUs (AMD EPYC).", "r²SCAN relaxation, in the main cell, 13 runs: 40 to 235 s each on 8 vCPUs (AMD EPYC).", "HSE06 band edges, in the primitive cell (4 atoms): 8 s on 32 vCPUs (AMD EPYC).", "r²SCAN band edges, in the primitive cell, 2 runs (4 atoms): 5 to 10 s each on 32 vCPUs (AMD EPYC).", "HSE06 relaxation, in the main cell, 2 runs: 5 to 6 s each on one H100.", "r²SCAN relaxation, in the large cell: 57 s on 32 vCPUs (AMD EPYC).", "r²SCAN relaxation, in the large cell: 5 s on one H100.", "PBE0 relaxation, in the main cell, 2 runs: 5 s each on one H100.", "PBE0 band edges, in the primitive cell (4 atoms): 7 s on 32 vCPUs (AMD EPYC)."]}